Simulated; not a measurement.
{"formula": "Sr2Pt5Au5", "space_group": "Pmmm", "property": "electric field gradients and quadrupole couplings", "method": {"name": "r²SCAN", "program": "dft", "known_error": "These runs use's own PAW data, which differ from the ground state's."}, "notes": ["The gradients are for atoms at rest. Vzz is the tensor's principal value of largest size. A coupling is the size of eQVzz/h, for the isotope's tabulated quadrupole moment Q (Stone, IAEA, INDC(NDS)-0833, 2021). A site's number counts its element's sites in the structure's order.", "Spin–orbit coupling is left out, which can move the gradients at and beside Pt and Au. In our tests it moved some heavy elements' by next to nothing, and Bi's in Bi₂Se₃ by over half."], "values": {"sites": {"Sr1": {"Vzz_1e21_V_per_m2": 4.78, "asymmetry": 0.44, "isotope": "87Sr", "quadrupole_coupling_size_MHz": 35.3, "highest_NQR_line_MHz": 5.78}, "Sr2": {"Vzz_1e21_V_per_m2": 4.39, "asymmetry": 0.11, "isotope": "87Sr", "quadrupole_coupling_size_MHz": 32.4, "highest_NQR_line_MHz": 5.39}, "Pt1": {"Vzz_1e21_V_per_m2": 20.0, "asymmetry": 0.71}, "Pt2": {"Vzz_1e21_V_per_m2": 20.1, "asymmetry": 0.79}, "Au1": {"Vzz_1e21_V_per_m2": -31.2, "asymmetry": 0.72, "Vzz_axis": "along c", "isotope": "197Au", "quadrupole_coupling_size_MHz": 413, "highest_NQR_line_MHz": 224}, "Au2": {"Vzz_1e21_V_per_m2": -30.2, "asymmetry": 0.02, "Vzz_axis": "along a", "isotope": "197Au", "quadrupole_coupling_size_MHz": 400, "highest_NQR_line_MHz": 200}, "Au3": {"Vzz_1e21_V_per_m2": -31.1, "asymmetry": 0.35, "Vzz_axis": "along a", "isotope": "197Au", "quadrupole_coupling_size_MHz": 411, "highest_NQR_line_MHz": 210}}}, "structure": {"cell": {"a": 4.508, "b": 5.507, "c": 9.613}, "sites": [["Sr", "1a", 0, 0, 0], ["Sr", "1g", 0, 0.5, 0.5], ["Pt", "1d", 0.5, 0, 0.5], ["Pt", "4v", 0.5, 0.251, 0.2542], ["Au", "1f", 0.5, 0.5, 0], ["Au", "2q", 0, 0, 0.3325], ["Au", "2r", 0, 0.5, 0.1747]], "relaxed_in": "r²SCAN", "starting_structure": "a calculated one from the Alexandria database"}, "ground_state": {"method": "r²SCAN", "program": "dft", "energy_above_hull_meV_per_atom": 0, "magnetic_order": "none"}, "notes_on_the_results": {"notes": ["By Löwdin's projections in the DFT code, Au1's d orbitals hold 9.69 electrons, and dxy + dx²−y² − (dxz + dyz)/2 − dz² is +0.06, with z along the axis of Vzz; Au2's d orbitals hold 9.66 electrons, and dxy + dx²−y² − (dxz + dyz)/2 − dz² is +0.08, with z along the axis of Vzz; Au3's d orbitals hold 9.68 electrons, and dxy + dx²−y² − (dxz + dyz)/2 − dz² is +0.07, with z along the axis of Vzz. These counts move charge from anions to cations, so they compare only between sites with like neighbours, and to about 0.03 electron. A positive imbalance makes Vzz more positive, but uneven p orbitals, which aren't counted, often outweigh it.", "The gradient at Pt1 and Pt2 is what is left of large parts that cancel.", "The gradient at Au1, Au2 and Au3 is less sure than the known error says. Those of linear gold(I) were 11 to 38% too small, and those of square-planar gold(III) up to 1.9 mm/s off, most of all where the measured one is near zero.", "At Sr1, Sr2, Pt1 and Pt2, a coarser mesh of k-points may change the gradient by up to a quarter, or by 0.04 × 10²¹ V/m² where it is small.", "We haven't compared a gradient at Pt1 and Pt2 with measurement, so the known error doesn't cover it."]}, "run_times": {"this_property": ["r²SCAN single point with electric field gradients (12 atoms, 792 k-points): 2.1 min on 4 vCPUs (Intel Xeon).", "r²SCAN single point with electric field gradients on a coarser k-mesh as a check (12 atoms, 378 k-points): 73 s on 4 vCPUs (Intel Xeon).", "r²SCAN single point (12 atoms, 378 k-points): 17 s on 16 vCPUs (AMD EPYC).", "Together these used 18 vCPU-minutes."]}}